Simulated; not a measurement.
{"formula": "La2Zn3Ge", "space_group": "Fmmm", "property": "orbital make-up of the electronic states", "method": {"name": "r²SCAN, with Löwdin's projections of the states", "program": "our DFT code", "known_error": "In our tests on 61 crystals, our DFT code and VASP agreed within 0.05 eV on a centre and 1 point on a share nine times in ten, but another choice of orbitals often changes a share by 10 to 60% of itself, and typically moves a centre by 0.1 eV, or by 0.3 for an early metal's d and 0.7 for a metal's p."}, "notes": ["Our DFT code projects the states on free atoms' orbitals, made orthogonal by Löwdin's method, and our own script averages over energy, so counts and shares are approximate.", "A shell's centre is the mean energy of the middle 80% of its filled states, over all its element's atoms, and its marks are the means around their 10% and 90% points. Its count includes its share of the bonds, so a formally empty shell has one too.", "In our tests against measurement (in arXiv:1505.05245 and arXiv:2007.11150), r²SCAN put the d states of Zn and Cd 1.6 to 3.2 eV too high.", "Energies are from the Fermi level, and states are counted down to −12 eV, or −17 for La 5d, Zn 3d, Ge 4s and Ge 4p. A shell may have gaps between its marks, so its centre is a mean and needn't be a level. Weight in a distant band can pull a mark far out, and the centre too.", "Densities of states are of both spins, and are converged to about 5%, except beside narrow peaks and in dips. Those at the Fermi level are averaged over about 0.1 eV, so beside a steep edge they take in its tail.", "The rest of the states lies in shells that aren't named, such as most elements' outer s, or in no orbital, as between the atoms. Most metals' empty p shells aren't projected on, so their neighbours' counts and shares take in part of that weight.", "The d shell of La is wide enough to take in part of the neighbours' states, so its weight in the filled states and at the Fermi level can be too high.", "The f shell of La is empty in the free atom, so its count is mixed in from other states, and its weight in the filled states and at the Fermi level depends much on the projection."], "caution": "The crystal's structure or ground state is in some doubt; see the notes after the results.", "values": {"filled_shells": {"La 5d": {"electrons_per_atom": 2.5, "centre_eV": -1.92, "lower_mark_eV": -6.1, "upper_mark_eV": -0.2}, "La 4f": {"electrons_per_atom": 0.2, "centre_eV": -1.43, "lower_mark_eV": -5.1, "upper_mark_eV": -0.2}, "Zn 3d": {"electrons_per_atom": 9.9, "centre_eV": -7.38, "lower_mark_eV": -7.7, "upper_mark_eV": -7.0}, "Ge 4s": {"electrons_per_atom": 1.5, "centre_eV": -8.42, "lower_mark_eV": -9.2, "upper_mark_eV": -4.3}, "Ge 4p": {"electrons_per_atom": 3.4, "centre_eV": -2.17, "lower_mark_eV": -5.0, "upper_mark_eV": -0.9}}, "states_at_the_fermi_level_per_eV_per_atom": 0.56, "mean_states_per_eV_per_atom_in_ranges_from_the_fermi_level": {"−1.5 to 0 eV": 0.6, "−0.3 to 0 eV": 0.6, "0 to 0.3 eV": 0.7, "0 to 1.5 eV": 0.52}, "shares_at_the_fermi_level_percent": {"La 5d": 64, "La 4f": 5, "Ge 4p": 4, "Zn 3d": 1, "the rest": 26}, "states_at_the_fermi_level_per_eV_per_atom_of_its_element": {"La 5d": 1.08, "La 4f": 0.088, "Zn 3d": 0.01, "Ge 4s": 0.01, "Ge 4p": 0.13}}, "structure": {"cell": {"a": 8.083, "b": 8.909, "c": 15.365}, "sites": [["La", "8f", 0.25, 0.25, 0.25], ["La", "8g", 0.2465, 0, 0], ["Zn", "8i", 0, 0, 0.1664], ["Zn", "16m", 0, 0.249, 0.4173], ["Ge", "8i", 0, 0, 0.3335]], "relaxed_in": "r²SCAN", "starting_structure": "a calculated one from the Alexandria database"}, "ground_state": {"method": "r²SCAN", "program": "our DFT code", "energy_above_hull_meV_per_atom": 25, "magnetic_order": "ferromagnetic"}, "notes_on_the_results": {"notes": ["Within 1.5 eV of the Fermi level the density of states, per eV and atom and averaged over about 0.1 eV, is highest (0.76) at +0.35 eV. It stays above half of that from −2.18 to +0.93 eV, which reaches beyond those 1.5 eV. Within 1.5 eV of the Fermi level it is lowest (0.25) at +1.20 eV.", "The remaining notes are on the crystal's structure and ground state.", "DFT often gives a metal weak moments that the real one lacks, so this one's may not be real."]}, "run_times": {"this_property": ["Our DFT code, r²SCAN single point with density of states (12 atoms, 7×7×7 k-mesh, 12×12×12 k-mesh for the density of states, spin-polarised): 1.9 min on 16 vCPUs (AMD EPYC)."]}}